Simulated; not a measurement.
{"step": "CH3CH2CHC* → CH3CHCHC* + H*", "face": "W(110)", "about": "Part of a network of reactions for the thermal atomic layer deposition of W on itself. The slab was cut from the crystal at rev-vdW-DF2's lattice (a = 3.172 Å), and is 6.7 Å thick, with its lowest 50% of atoms held. In rev-vdW-DF2's tests of this slab with Cl, CO and an adatom, a finer k-mesh than the energies' moved an energy of adsorption by up to 0.04 eV (2.1%), a wider cell (where the site was the same) by 0.010 eV (0.5%), and more held layers by 0.02 eV (0.8%), where the percentages are of those energies' mean size.", "method": "Plane-wave PAW DFT in our DFT code. rev-vdW-DF2 made the structures and vibrations, from starts that learned potentials proposed, and r²SCAN+rVV10, optB88-vdW and RPBE are single points on those structures. optB88-vdW is close kin to rev-vdW-DF2, so their agreement shows little, and RPBE has no dispersion, so it binds large fragments too weakly. A star marks what is adsorbed. Each fragment is alone in its cell on a clean face, where a film that grows is crowded and rough. Energies are electronic, with no zero-point energy unless they say so. The slab is W64, with its lowest 32 atoms held, in a cell of 1.14 nm² by 25 Å, with a dipole correction. Its k-mesh is 3×3 for structures and 3×3 for energies, which are extrapolated from a Gaussian smearing of 0.2 eV. Each energy had a search for lower electronic states. rev-vdW-DF2's also tested for a magnet, and the other methods have spin only where it found one. Wavenumbers are with the slab held still, so by the reduced mass the stretch of a bond to one of its atoms is too low, by up to about half where that atom is much the lighter. Reactants and products are each at their lowest found, and apart, from runs that aren't among those timed here. Atoms count as bonded within 1.22 times the sum of their covalent radii plus 0.1 Å, and hollows of different stacking aren't told apart.", "search": "The learned potential PET-MAD began 18 scans and 40 guesses with the bonds half made, and refined the lowest, which it also tried at 24 other places. Another learned potential climbed from 32 copies of the lowest tops. DFT tried 3 of the lowest paths, and a lower one may exist. Moves between sites and conformers are taken to be faster than the step. One calculator jumped between all these structures, which is the likely cause of any warning on its trajectory's energy.", "known_errors": ["Against 15 barriers of small molecules on Ru, Rh, Ir and NiAl, derived from measurements (three are those of functionals that match molecular beams, one of them RPBE), the mean absolute error was 0.41 eV (46% of the mean size) in rev-vdW-DF2, 0.50 (55%) in r²SCAN+rVV10, 0.35 (39%) in optB88-vdW and 0.16 (18%) in RPBE. On average rev-vdW-DF2 put the 7 from the gas 0.56 eV (77%) too low, the 5 splittings on the surface 0.29 eV (31%) too low and the 3 recombinations 0.28 eV (22%) too high. In rev-vdW-DF2, 29 differences between them of over 0.2 eV (0.87 on average) were 58% off, and 86% had the right sign. So rev-vdW-DF2 missed our pass mark (0.2 eV and 25%, with differences under 50% off and 85% right in sign). RPBE met it. Trends between faces are barely tested. No measured case had a halogen, a precursor or a large ligand, or was on Mo or a silicide.", "A random 162 steps were searched again on PET-MAD alone, about three times as hard and from another seed. In rev-vdW-DF2 its top was over 0.1 eV lower (about 14% of a typical barrier) in 24, and that much higher in 11. Only 10 of the lower ones were converged saddles that lead to the products, and those were at most 0.5 eV lower.", "As a test of the program alone, VASP made r²SCAN+rVV10 single points on the same structures for 1099 steps of smaller fragments without spin. Its barriers differed from our DFT code's by a mean 0.004 eV (0.6% of their mean size), and by at most 0.03."], "outcome": "The top is a saddle that was converged on DFT's forces, with a negative curvature along its mode. DFT relaxations from its two sides gave the structures before and after it. Those could stop at 0.05 eV/Å, so either may be a shelf and no true minimum.", "top_above_the_reactants_eV": {"rev-vdW-DF2": 0.32, "r²SCAN+rVV10": 0.3, "optB88-vdW": 0.39, "RPBE": 0.4, "range": "0.10 eV, 28% of their mean size (0.09 eV without RPBE)"}, "reaction_energy_eV": {"rev-vdW-DF2": -0.56, "r²SCAN+rVV10": -0.7, "optB88-vdW": -0.46, "RPBE": -0.33, "range": "0.37 eV, 72% of their mean size (0.24 eV without RPBE)", "signs": "agree"}, "rates": {"about": "By transition-state theory, at kT/h over the highest in free energy of the top and the two sides, with no tunnelling, diffusion or count of equivalent paths. Where two fragments meet, a constant is per site, and is to be multiplied by both coverages. The adsorbate's atoms vibrate harmonically on a rigid slab, with imaginary modes and those under 50 cm⁻¹ raised to that, which understates the entropy of what is loosely bound.", "°C": [200, 300, 400], "forward": {"rev-vdW-DF2_zero_point_change_to_the_top_eV": -0.13, "rev-vdW-DF2_prefactor_over_the_top_at_300_°C_per_s": "5.5e+12", "log10_rate_constant_per_s": {"rev-vdW-DF2": [10.6, 11.0, 11.4], "r²SCAN+rVV10": [10.8, 11.2, 11.5], "optB88-vdW": [9.9, 10.4, 10.8], "RPBE": [9.8, 10.4, 10.8], "range": [1.0, 0.8, 0.7], "range_without_RPBE": [0.9, 0.8, 0.7]}}, "backward": {"rev-vdW-DF2_zero_point_change_to_the_top_eV": 0.01, "rev-vdW-DF2_prefactor_over_the_top_at_300_°C_per_s": "2.2e+13", "log10_rate_constant_per_s": {"rev-vdW-DF2": [3.8, 5.5, 6.7], "r²SCAN+rVV10": [2.4, 4.4, 5.8], "optB88-vdW": [4.1, 5.8, 6.9], "RPBE": [5.3, 6.8, 7.8], "range": [2.9, 2.4, 2.0], "range_without_RPBE": [1.7, 1.4, 1.1]}}}, "in_rev-vdW-DF2": {"apart": {"CH3CH2CHC*": "C to 3 W; C to 2 W; H to 1 W", "CH3CHCHC*": "C to 3 W; C to 1 W; C to 2 W; H to 1 W", "H*": "H to 3 W"}, "along_the_path": {"before": {"eV_against_the_top_on_the_structures_mesh": -0.32, "parting_C4–H6_Å": 1.13, "bonded": "C to 3 W; C to 1 W"}, "top": {"eV_against_the_top_on_the_structures_mesh": 0.0, "parting_C4–H6_Å": 1.51, "bonded": "C to 3 W; C to 2 W; C to 1 W; H to 1 W"}, "after": {"eV_against_the_top_on_the_structures_mesh": -0.58, "parting_C4–H6_Å": 2.49, "bonded": "C to 3 W; C to 2 W; C to 1 W; H to 3 W"}}, "at_the_top": {"bonds_to_the_slab_Å": {"C1–W(s)": [2.09, 2.16, 2.21], "C2–W(s)": [2.37, 2.45], "C4–W(s)": [2.39], "H6–W(s)": [1.81]}, "own_bonds_Å": {"C1–C2": 1.45, "C2–C4": 1.48, "C4–C7": 1.52}, "bader_charge_e": -1.29, "bader_charges_e": {"C1": -0.9, "C2": -0.27, "C4": -0.11, "C7": 0.03}, "work_function_eV": {"clean": 5.02, "with_it": 4.46}, "d_band_centre_of_the_bonded_atoms_when_clean_eV": 0.0, "largest_move_of_a_slab_atom_Å": 0.18, "wavenumbers_cm-1": "937i 82 122 177 205 301 304 379 410 459 535 591 752 895 984 1054 1083 1110 1161 1240 1300 1358 1430 1436 1775 2829 2932 2988 3001 3013", "structure_Å": "C1 0.00 0.00 1.29; C2 0.50 -1.17 1.99; H3 -0.21 -1.89 2.45; C4 1.87 -1.30 2.54; H5 2.26 -0.33 2.88; H6 3.09 -1.50 1.67; C7 2.09 -2.43 3.52; H8 1.57 -2.21 4.47; H9 1.70 -3.38 3.12; H10 3.16 -2.57 3.73; W(s) 1.24 1.07 -0.01; W(s) -0.69 -1.66 0.00; W(s) -1.54 0.95 0.11; W(s) 2.09 -1.62 0.17"}}, "run_times": ["a search for a fragment's poses with the learned potential PET-MAD (74 atoms): 343 s on 16 vCPUs (AMD EPYC).", "a search for a step's saddles with the learned potential PET-MAD (74 atoms): 758 s on 16 vCPUs (AMD EPYC).", "rev-vdW-DF2 search for a saddle and its ends in our DFT code, with the learned potential PET-MAD choosing the steps (74 atoms): 1,619 s on 16 vCPUs (AMD EPYC).", "rev-vdW-DF2 relaxation of a slab in our DFT code (64 atoms): 78 s on 16 vCPUs (Intel Xeon).", "rev-vdW-DF2 single point on a slab in our DFT code, with a search for lower electronic states, 3 runs (64 to 74 atoms): 122 to 322 s each on 16 vCPUs (AMD EPYC, Intel Xeon).", "r²SCAN+rVV10 single point on a slab in our DFT code, with a search for lower electronic states, 2 runs (64 to 74 atoms): 151 to 160 s each on 16 vCPUs (AMD EPYC).", "optB88-vdW single point on a slab in our DFT code, with a search for lower electronic states, 2 runs (64 to 74 atoms): 45 to 60 s each on 16 vCPUs (AMD EPYC).", "RPBE single point on a slab in our DFT code, with a search for lower electronic states, 2 runs (64 to 74 atoms): 29 to 49 s each on 16 vCPUs (AMD EPYC).", "searches for saddles and their ends with a learned potential, and not DFT (74 atoms): 13 s on one shared H100.", "rev-vdW-DF2 force constants of an adsorbate by finite differences in our DFT code, 2 runs (74 atoms): 1,148 to 1,901 s each on 16 vCPUs (AMD EPYC, Intel Xeon)."]}